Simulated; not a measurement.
{"formula": "Ba3Bi2O7", "space_group": "I4/mmm", "property": "surface energy and work function", "of": {"face": "(1 1 0)", "termination": "half a plane of O, with Ba3Bi2O3 at 1.55 Å beneath it as cut"}, "method": {"name": "r²SCAN on a slab", "program": "dft", "known_error": "In our r²SCAN tests, work functions were 0.2 eV too low on average and up to 0.7 (37 faces of 16 crystals), and five elements' mean surface energies within 21% of measurement; compounds' are untested."}, "notes": ["The surface stress is rough: in our test on one face of a metal, it went from 0.8 to 1.9 N/m with the mesh and the thickness.", "The cut leaves half of one plane on each side, and a face that ends in a whole plane can have very different values.", "The cut breaks 20.4 Ba–O (2.92 to 3.11 Å) and 5.8 Bi–O (2.19 Å) bonds per nm², for the two new faces together.", "The slab is bare and stoichiometric. A learned potential (PET-OMat) chose its cut and starting positions, from which r²SCAN relaxed it, with its middle held. A reconstruction may have been missed, and no other thickness was tried.", "The values leave out spin–orbit coupling."], "caution": "Some of these results are doubtful; see the notes after them.", "values": {"surface_energy_J_per_m2": 0.5, "work_function_eV": 4.44, "tensile_surface_stress_averaged_over_directions_N_per_m": 1.3, "outer_atoms_move_out_from_slab_middle_A": {"O": -0.64}}, "structure": {"cell": {"a": 4.376, "c": 22.163}, "sites": [["Ba", "2a", 0, 0, 0], ["Ba", "4e", 0, 0, 0.186], ["Bi", "4e", 0, 0, 0.3998], ["O", "2b", 0, 0, 0.5], ["O", "4e", 0, 0, 0.3006], ["O", "8g", 0, 0.5, 0.0987]], "relaxed_in": "r²SCAN", "starting_structure": "a calculated one from the Alexandria database", "slab": {"atoms": 48, "thickness_A": 12.4, "surface_cell": {"a": 6.19, "b": 11.51, "gamma": 105.6}}}, "ground_state": {"method": "r²SCAN", "program": "dft", "energy_above_hull_meV_per_atom": 21, "magnetic_order": "none"}, "notes_on_the_results": {"notes": ["Relaxing moves O atoms by up to 1.1 Å, so the values are of a face that has rearranged, and may no longer end as it was cut.", "Relaxed in a learned potential, the crystal itself gains a little by distorting, which may have lowered this surface energy by up to 0.05 J/m².", "The remaining notes are on the crystal's structure and ground state.", "The crystal lies 21 meV per atom above another structure of this formula, one built by analogy with a form of Ba₃Sn₂O₇, in space group P2_1/m.", "By the formula's charges, its Bi has a partly filled s shell, so in the real crystal those ions may split into two valences and open a gap. In our tests BaBiO₃, SrBiO₃ and BiO₂ were metals with one Bi site, but had gaps in lower forms with two."]}, "run_times": {"this_property": ["The learned potential PET-OMat, first guess at the structure, which DFT may not use (12 atoms): 8 s on 4 vCPUs (Intel Xeon).", "The learned potential PET-OMat, screening and relaxations of candidate slabs, 4 runs (at most 112 atoms): from 53 s (1 face) to 11 min (14 faces) on 16 vCPUs (AMD EPYC), summing to 16 min.", "r²SCAN relaxation in a fixed cell, 6 runs (cell with vacuum): from 10 s (12 atoms, 81 k-points, 3 steps) to 5.2 min (72 atoms, 15 k-points, 9 steps) on 16 vCPUs (AMD EPYC), summing to 15 min.", "r²SCAN single point (12 atoms, 169 k-points, cell with vacuum): 30 s on 4 vCPUs (AMD EPYC).", "r²SCAN single point, 9 runs: from 25 s (12 atoms, 1,014 k-points) to 4.1 min (72 atoms, 35 k-points, cell with vacuum) on 16 vCPUs (AMD EPYC), summing to 17 min.", "r²SCAN single point with band energies (72 atoms, 35 k-points, bands at 17 k-points, cell with vacuum): 3.4 min on 16 vCPUs (AMD EPYC).", "Together these used 14 vCPU-hours.", "These runs were for 6 cuts of its faces together."]}}